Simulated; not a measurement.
{"formula": "K4Sc3GaO8", "space_group": "R-3m", "property": "relaxed structure and formation energy", "method": {"name": "r²SCAN", "program": "dft", "known_error": "On oxides and halides in our tests, it missed measured formation enthalpies by 0.07 eV per atom and volumes by 1% on average. Its competing phases and elements may have used any of our builds. Put on one zero, their energies agreed within 0.13 meV per atom in nine of ten, but about one magnetic run in fifty ended in another state."}, "notes": ["A learned potential took the relaxation's first steps, and DFT finished it. No distortion of lower symmetry was looked for, except any that an order of spins or orbitals brings, so the crystal may be unstable against one.", "The hull is built from a list of measured and predicted phases of these elements, in the same method. Most of those were relaxed by a learned potential and then loosely by DFT, which in a few left the potential's cell as it was.", "In our tests the cohesive energies of 22 transition metals missed by 0.4 eV per atom on average, and a compound carries its elements' errors in proportion.", "A label such as K1 counts that element's sites, in the structure's order.", "The formation energy is relative to bcc K, hcp Sc (ferromagnetic in r²SCAN, unlike the real metal; the moments lower that metal by about 40 meV per Sc atom), α-Ga and O₂ molecules.", "Our list of phases has no other structure of this formula, so none was compared.", "The gap in r²SCAN is typically 20 to 30% too narrow, by our tests."], "caution": "Some of these results are doubtful; see the notes after them.", "values": {"formation_energy_eV_per_atom": -2.716, "energy_above_hull_meV_per_atom": 65, "cohesive_energy_eV_per_atom": 5.28, "band_gap_eV": 3.89, "density_g_per_cm3": 3.82, "volume_Å3_per_atom": 13.28, "magnetic_order": "none", "dimensions_of_bonding": 3, "is_polar": false, "nearest_neighbours_Å": {"Ga–O": 2.08, "Sc–O": 2.13, "K–O": 2.67}, "neighbours": {"K1": "6 O at 2.72 Å", "K2": "6 O (4 at 2.67 and 2 at 2.69 Å)", "Sc": "6 O (2 at 2.13 and 4 at 2.15 Å) [ScO₆ octahedron, angles 81 to 99°]", "Ga": "6 O at 2.08 Å [GaO₆ octahedron, angles 84 to 96°]", "O1": "3 Sc at 2.13 Å and 3 K at 2.69 Å", "O2": "1 Ga at 2.08 Å, 2 Sc at 2.15 Å and 3 K (2 at 2.67 and 1 at 2.72 Å)"}, "shortest_distances_of_other_pairs_Å": {"K–K": 3.17, "Sc–Sc": 3.17, "Sc–Ga": 3.17, "K–Sc": 3.55, "K–Ga": 3.55}, "lowest_mixture_of_other_formulas": [{"formula": "KScO2", "space_group": "R-3m", "share_of_atoms": 0.75, "formation_energy_eV_per_atom": -3.025, "structure_is_from": "the Materials Project"}, {"formula": "KGaO2", "space_group": "Pbca", "share_of_atoms": 0.25, "formation_energy_eV_per_atom": -2.046, "structure_is_from": "the Materials Project"}], "energy_above_that_mixture_meV_per_atom": 65}, "structure": {"cell": {"a": 6.346, "c": 18.273}, "sites": [["K", "3a", 0, 0, 0], ["K", "9e", 0.5, 0, 0], ["Sc", "9d", 0.5, 0, 0.5], ["Ga", "3b", 0, 0, 0.5], ["O", "6c", 0, 0, 0.2258], ["O", "18h", 0.1623, 0.8377, 0.5589]], "relaxed_in": "r²SCAN", "before_relaxation": {"source": "a calculated one from the Alexandria database", "space_group": "R-3m", "cell": {"a": 6.425, "c": 18.444}, "sites": [["K", "3a", 0, 0, 0], ["K", "9e", 0.5, 0, 0], ["Sc", "9d", 0.5, 0, 0.5], ["Ga", "3b", 0, 0, 0.5], ["O", "6c", 0, 0, 0.2257], ["O", "18h", 0.1633, 0.8367, 0.559]]}}, "notes_on_the_results": {"notes": ["Through its 6 O, Sc shares edges with 4 Sc and 2 Ga. Through its 6 O, Ga shares edges with 6 Sc. That count leaves out K.", "No moments survive from a start with parallel spins.", "Whether the band gap is direct is left open, since the calculated cell is nearly 4 copies of a smaller one, whose bands it folds together."]}, "run_times": {"relaxation_and_ground_state": ["The learned potential PET-MAD, first guess at the structure, which DFT may not use (16 atoms): 19 s on 4 vCPUs (AMD EPYC).", "r²SCAN single point, 2 runs (16 atoms): 13 s (50 k-points, spin-polarised) and 13 s (200 k-points) on 4 vCPUs (Intel Xeon).", "r²SCAN relaxation (16 atoms, 50 k-points, 4 steps): 13 s on 4 vCPUs (Intel Xeon).", "r²SCAN single point with band energies, 2 runs (16 atoms, 4×4×4 k-mesh): 8 s (bands at 3 k-points) and 16 s (bands at 50 k-points) on 4 vCPUs (Intel Xeon).", "Together these used 5.5 vCPU-minutes."]}}